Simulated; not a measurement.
{"formula": "Pd2CuAg", "space_group": "P4/mmm", "property": "relaxed structure and formation energy", "method": {"name": "r²SCAN", "program": "dft", "known_error": "On alloys and other crystals with few anions or none in our tests, it missed measured formation enthalpies by 0.05 eV per atom and volumes by 1.5% on average. Its competing phases and elements may have used any of our builds. Put on one zero, their energies agreed within 0.13 meV per atom in nine of ten, but about one magnetic run in fifty ended in another state."}, "notes": ["A learned potential took the relaxation's first steps, and DFT finished it. No distortion of lower symmetry was looked for, except any that an order of spins or orbitals brings, so the crystal may be unstable against one.", "The hull is built from a list of measured and predicted phases of these elements, in the same method. Most of those were relaxed by a learned potential and then loosely by DFT, which in a few left the potential's cell as it was.", "In our tests the cohesive energies of 22 transition metals missed by 0.4 eV per atom on average, and a compound carries its elements' errors in proportion.", "The states at the Fermi level are averaged over about 0.1 eV.", "The formation energy is relative to fcc Pd (ferromagnetic in r²SCAN, unlike the real metal; the moments lower that metal by about 10 meV per Pd atom), fcc Cu and fcc Ag.", "Our list of phases has no other structure of this formula, so none was compared."], "values": {"formation_energy_eV_per_atom": -0.085, "energy_above_hull_meV_per_atom": 15, "cohesive_energy_eV_per_atom": 3.83, "band_gap_eV": 0.0, "states_at_fermi_level_per_eV_per_atom": 0.45, "unenhanced_sommerfeld_coefficient_mJ_per_K2_per_mol_of_atoms": 1.06, "density_g_per_cm3": 10.9, "volume_Å3_per_atom": 14.63, "magnetic_order": "none", "dimensions_of_bonding": 3, "is_polar": false, "nearest_neighbours_Å": {"Pd–Cu": 2.59, "Ag–Ag": 2.82}, "neighbours": {"Pd": "4 Cu at 2.59 Å, 4 Pd at 2.82 Å and 4 Ag at 2.84 Å [cuboctahedron]", "Cu": "8 Pd at 2.59 Å and 4 Cu at 2.82 Å [cuboctahedron]", "Ag": "4 Ag at 2.82 Å and 8 Pd at 2.84 Å [cuboctahedron]"}, "shortest_distances_of_other_pairs_Å": {"Cu–Ag": 3.67}, "lowest_mixture_of_other_formulas": [{"formula": "PdAg", "space_group": "R-3m", "share_of_atoms": 0.5, "formation_energy_eV_per_atom": -0.076, "structure_is_from": "the Materials Project"}, {"formula": "PdCu", "space_group": "Pm-3m", "share_of_atoms": 0.5, "formation_energy_eV_per_atom": -0.124, "structure_is_from": "the Materials Project"}], "energy_above_that_mixture_meV_per_atom": 15}, "structure": {"cell": {"a": 2.825, "c": 7.335}, "sites": [["Pd", "2g", 0, 0, 0.2253], ["Cu", "1c", 0.5, 0.5, 0], ["Ag", "1d", 0.5, 0.5, 0.5]], "relaxed_in": "r²SCAN", "before_relaxation": {"source": "a calculated one, made by putting other elements into a structure from the Materials Project or the Crystallography Open Database and relaxing it with the learned potential PET-OMat", "space_group": "P4/mmm", "cell": {"a": 2.892, "c": 7.212}, "sites": [["Pd", "2g", 0, 0, 0.2251], ["Cu", "1c", 0.5, 0.5, 0], ["Ag", "1d", 0.5, 0.5, 0.5]]}}, "notes_on_the_results": {"notes": ["No lower state came from starting with parallel spins."]}, "run_times": {"relaxation_and_ground_state": ["The learned potential PET-MAD, first guess at the structure, which DFT may not use (4 atoms): 18 s on 4 vCPUs (AMD EPYC).", "r²SCAN single point, 4 runs (4 atoms): from 5 s (576 k-points, light settings) to 10 s (576 k-points, spin-polarised, light settings) on 4 vCPUs (AMD EPYC), summing to 31 s.", "r²SCAN relaxation (4 atoms, 648 k-points, 4 steps): 12 s on 4 vCPUs (AMD EPYC).", "r²SCAN relaxation (4 atoms, 3,468 k-points, 7 steps): 11 s on 16 vCPUs (AMD EPYC).", "r²SCAN single point with band energies (4 atoms, 726 k-points, bands at 333 k-points): 9 s on 4 vCPUs (AMD EPYC).", "Together these used 7.6 vCPU-minutes."]}}